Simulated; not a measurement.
{"formula": "Ba2Mg6ZnIn", "space_group": "R-3m", "property": "optical response and colour of a metal", "method": {"name": "r²SCAN", "program": "dft", "known_error": "In our tests on 21 metals, its reflectance near 633 nm missed the measured one by 4 percentage points in the median, but by 19 to 28 in copper, TiN and AuAl₂, and in an earlier test by 38 in VN."}, "notes": ["The spectrum is that of independent particles, without local fields or spin–orbit coupling. The free electrons' damping isn't calculated, but taken as 0.1 eV. The transitions between bands are smeared by 0.1 eV, and their lifetimes, which would smooth peaks and dips, are left out.", "A reflectance is a flat surface's at normal incidence, and the colour is that of its mirror reflection in daylight. They and ε are means over polarisations. The film is free-standing and has that mean ε, and the sunlight is AM1.5G. The sphere is far smaller than the wavelength, and a value for a range is a mean over photon energy.", "The lowest plasmon is taken as the first energy at which ε₁ rises through zero with an ε₂ under 2, or under 5 if that zero is sharp. The strongest peak of energy loss can lie far higher. Over 8 eV ε₁ often grazes zero, so the plasmon can be many eV wide, and another zero could have counted. Its energy hasn't been tested against measurement."], "values": {"unscreened_plasma_energy_of_free_electrons_eV": 2.54, "least_unscreened_plasma_energy_over_polarisations_eV": 1.8, "polarisation_of_plasmon_and_onset": "across c", "lowest_plasmon_eV": 9.35, "interband_onset_eV": null, "reflectance_percent": {"450 nm": 64, "550 nm": 64, "633 nm": 64, "650 nm": 64}, "permittivity_at_633_nm": {"ε1": -8.7, "ε2": 23}, "interband_ε2": {"0.5 eV": 31, "0.75 eV": 49, "1 eV": 46, "1.25 eV": 36, "1.5 eV": 32, "2 eV": 22, "3 eV": 8.4, "5 eV": 2.1}, "plasmonic_quality_−ε1/ε2_at_633_nm": 0.38, "colour_CIELAB": {"L*": 84, "a*": 1, "b*": 0, "C*": 1}, "sunlight_absorbed_by_an_opaque_piece_percent": 36, "daylight_through_a_10_nm_film_percent": 23, "width_of_hyperbolic_range_eV": 0.0, "absorption_of_a_small_sphere_in_water_um2_per_um3": {"400 to 700 nm": 17, "700 to 1350 nm": 4.2}, "mean_interband_ε2_from_800_to_2500_nm": 41}, "structure": {"cell": {"a": 7.269, "c": 19.661}, "sites": [["Ba", "6c", 0, 0, 0.2074], ["Mg", "18h", 0.1394, 0.8606, 0.6192], ["Zn", "3a", 0, 0, 0], ["In", "3b", 0, 0, 0.5]], "relaxed_in": "r²SCAN", "starting_structure": "a calculated one from the Alexandria database"}, "ground_state": {"method": "r²SCAN", "program": "dft", "energy_above_hull_meV_per_atom": 75, "magnetic_order": "none"}, "notes_on_the_results": {"notes": ["The free electrons' plasma energy is 2.54 eV (2.8 across c and 1.8 along c). The plasmon is given for light polarised across c, where the crystal conducts best. That polarisation's ε₁ first rises through zero at 0.45 eV, but with an ε₂ of 36 that is too damped to count as a plasmon. The lowest zero that is sharp, or has little loss, is the plasmon at 9.35 eV.", "Up to 8 eV, the mean ε₂ of the transitions between bands has a local peak of 48 at 0.8 eV. For light polarised across c, the ε₂ of the transitions between bands is already over 1 at 0.3 eV, the lowest energy that is looked at, so no onset is given. A clear window, in which it stays under 1 just above the plasmon, is looked for only where the plasmon lies under 5 eV.", "The absorption of a small sphere of it in water has no strong, clear peak between 0.5 and 5 eV, but rises to 254 μm² per μm³ by 5 eV. The sphere's plasmon needs ε₁ near −3.5 and a small ε₂.", "From 1.02 eV to 1.38 eV, ε₁ is negative for one polarisation and positive for another, and that is the widest of several such stretches. But to count as hyperbolic it has to be larger in size than ε₂ in both, and no such range is 0.05 eV wide. Within that stretch it comes nearest at 1.16 eV, where ε is −3.5 + 37i across c and 7.3 + 43i along c."]}, "run_times": {"this_property": ["r²SCAN single point with independent-particle optics (10 atoms, 6×6×6 k-mesh, 145 bands, k·p interpolation between the k-points): 58 s on 4 vCPUs (AMD EPYC)."]}}